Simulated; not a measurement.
{"molecule": "RhCp", "what": "How (cyclopentadienyl)rhodium ionises, takes up an electron and breaks into ions, in the gas", "formula": "C5H5Rh", "ligands": {"Cp": "cyclopentadienyl"}, "about": "Each species is calculated as one molecule in vacuum, in its lowest form found. Molecules are chosen to fill series, and some have never been made.", "series": ["The ions of MCp, in the gas", "The ions of RhX, in the gas", "The ions of RhCp(C2H4)ₙ, in the gas", "The ions of RhCp(CO)ₙ, in the gas", "Ions by the loss of Cp from MCp, in the gas", "Ions by the loss of X from RhX, in the gas", "Ions by the loss of Cp from RhCp(C2H4)ₙ, in the gas", "Ions by the loss of Cp from RhCp(CO)ₙ, in the gas"], "method": {"program": "PySCF 2.15.1, with density fitting. Our own code converges most of its orbitals, by direct minimisation, moves the atoms, and does some of its sums in a faster order.", "structures": "Relaxed in ωB97X-D3(BJ) and def2-TZVP (def2-SVP on C and H past 12 atoms), with core potentials beyond Kr, and with diffuse s and p functions for an anion. Differences of its forces gave the harmonic vibrations. Hirshfeld's charges and spins rest on spherical, spin-restricted Hartree–Fock atoms in their ground configurations, with fractional fillings.", "search": "A neutral's shapes, conformers and spins were searched with the learned potential OrbMol-v2, and then with DFT. Each ion was relaxed in its likely spins, first in def2-SVP, from the neutral's structure, from forms that the potential proposed and, with up to 8 atoms, from stretched and bent ones. It's the lowest form that any start reached, even if its bonds changed. Other isomers weren't searched for, and may lie lower.", "energies": "Differences of single points on those structures, with all electrons and scalar relativity (X2C), in x2c-TZVPPall with diffuse s, p and d functions (on H, x2c-TZVPall with a diffuse s). Each electronic state is the lowest found in ωB97X-D3(BJ), and the other methods start from it. Open shells are unrestricted, and so is a singlet where that was found to lower it. The main method is ωB97M-V, whose VV10 term is added after convergence, and B2GP-PLYP is a double hybrid. Each species has the spin that is lowest in ωB97M-V, unless all three other functionals put another lower. PBE0, and r²SCAN more so, tend to spread a hole or an extra electron too widely, which makes such ions too stable. An anion counts only if it holds its electron, in ωB97M-V and at its own structure, since the energy of one that doesn't depends on the basis.", "CCSD(T)": "On BHandHLYP's determinant of the same state, in x2c-QZVPPall with diffuse s to f functions (on H, x2c-TZVPPall with diffuse s and p). The empty orbitals are cut to the natural ones with fillings over about 10⁻⁴, and MP2 adds the rest. The valence is correlated, with the outer core of groups 1 to 12 and the filled d shell of groups 13 and 14. It isn't extrapolated to a complete basis.", "shared_terms": "Every method's value includes the same spin–orbit shift, from two-component X2C with Boettger's screening, in a split-valence basis, with 30% exact and 70% non-collinear Slater exchange, whose spin part is scaled where a transition metal's spin would otherwise change. In tests that scaling itself lowered a state by up to 0.14 eV (2% of an ionisation energy), and which states had it isn't recorded. The shift can also miss much of a degenerate level's lowering, which matters most in small radicals of heavy metals. Adiabatic values and thresholds are for 0 K, with the same unscaled zero-point energies. Vertical ones have none. An affinity is positive where the anion lies below the neutral.", "neutrals_whose_search_was_refined_in_PBE0-D3(BJ)_in_dft": ["RhCp", "Cp"]}, "checks_against_measurements": ["On 24 measured vertical ionisation energies of transition metals' compounds (d⁰ and d¹⁰ halides and oxides, metallocenes and two carbonyls), ωB97M-V is off by a mean of 0.22 eV (2.3%), which passes the limit of 5% that was set beforehand, as do its trends. It had no case like this one, so this counts as unchecked.", "On 23 measured adiabatic ionisation energies of transition metals' compounds (small oxides, carbonyls, Cp compounds and three monofluorides), ωB97M-V is off by a mean of 0.22 eV (2.9%), which passes the limit of 5% that was set beforehand, as do its trends. It had no case like this one, so this counts as unchecked.", "On 36 measured adiabatic electron affinities of transition metals' compounds (mostly oxides and carbonyls, with only two halides), ωB97M-V is off by a mean of 0.20 eV (9.8%), which passes the limit of 12% that was set beforehand, as do its trends. It had no case like this one, so this counts as unchecked.", "On 14 measured vertical detachment energies (two thirds of them of metal halides' closed-shell anions), ωB97M-V is off by a mean of 0.13 eV (2.7%), but that is too few to judge. It gave no value for 1 more. Its mean signed error is -2.0%, and its largest is 0.22 eV. Its differences between related molecules are 17% off, and 5 of the 5 that are clearly not zero have the right sign. The other methods' mean errors are PBE0-D3(BJ) 11.1% on 14, r²SCAN-D4 15.0% on 14, B2GP-PLYP-D3(BJ) 5.4% on 14, CCSD(T) 1.2% on 14.", "On 16 measured thresholds of dissociative ionisation (of halomethanes, three hydrides and three carbonyls), ωB97M-V is off by a mean of 0.25 eV (2.1%), which passes the limit of 3% that was set beforehand, as do its trends. It had no case like this one, so this counts as unchecked.", "Vertical affinities and the other thresholds have no check of their own."], "check_of_the_search": "120 of these molecules, of up to 25 atoms, were drawn at random and calculated again from other starts, with twice the search. Of 63 main-group ones, 59 kept their ionisation energies and adiabatic affinity within 0.05 eV (about 0.5% of an ionisation energy), and in 1 a value changed by over 0.2 eV or only one search found the ion. Of 57 with a transition metal, 54 kept their ionisation energies and adiabatic affinity within 0.05 eV (about 0.5% of an ionisation energy), and in none a value changed by over 0.2 eV or only one search found the ion.", "check_in_a_second_code": "Psi4 1.11 repeated ωB97M-V's single points for 56 small molecules drawn at random, from its own first guess and with no search for the electronic state. Of 99 adiabatic ionisation energies and affinities, 88 agree within 0.02 eV (about 0.2% of an ionisation energy, or 1% of an affinity), and 9 differ by over 0.1 eV. In 8 of those Psi4's total energies are the higher, as they would be if it stopped in a higher state. The median difference is 0.3 meV. ", "doubts": ["One determinant may give only part of the spin–orbit lowering of the free Rh, so thresholds that produce it may be too high.", "One determinant may give only part of the spin–orbit lowering of the free Rh⁺, so thresholds that produce it may be too high.", "One determinant may give only part of the spin–orbit lowering of the free Rh⁻, so thresholds that produce it may be too high.", "Some of these results are doubtful; see the notes after them."], "ionisation": {"vertical_ionisation_energy": {"eV": {"ωB97M-V": 6.71, "PBE0-D3(BJ)": 6.72, "r²SCAN-D4": 6.65, "B2GP-PLYP-D3(BJ)": 6.77, "CCSD(T)": 6.61}, "agreement": "They agree on its sign, and span 0.16 eV (2% of ωB97M-V's).", "of_which_eV": {"spin–orbit": -0.07}}, "adiabatic_ionisation_energy": {"eV": {"ωB97M-V": 6.57, "PBE0-D3(BJ)": 6.54, "r²SCAN-D4": 6.48, "B2GP-PLYP-D3(BJ)": 6.43, "CCSD(T)": 6.45}, "agreement": "They agree on its sign, and span 0.14 eV (2% of ωB97M-V's).", "of_which_eV": {"zero-point": 0.0, "spin–orbit": 0.0}}, "the_ion's_relaxation_from_the_neutral's_structure_in_ωB97M-V_eV": -0.21, "the_orbital_that_is_emptied_in_ωB97M-V": {"percent_on": {"C 2p": 50, "Rh 4d": 48}, "rms_radius_Å": 1.8, "without_that_electron_it_is_a": "doublet"}}, "attachment": {"vertical_electron_affinity": {"eV": {"ωB97M-V": 0.44, "PBE0-D3(BJ)": 0.6, "r²SCAN-D4": 0.77, "B2GP-PLYP-D3(BJ)": 0.6, "CCSD(T)": 0.74}, "agreement": "They agree on its sign, and span 0.33 eV (75% of ωB97M-V's).", "of_which_eV": {"spin–orbit": 0.0}}, "adiabatic_electron_affinity": {"eV": {"ωB97M-V": 0.5, "PBE0-D3(BJ)": 0.63, "r²SCAN-D4": 0.78, "B2GP-PLYP-D3(BJ)": 0.62, "CCSD(T)": 0.76}, "agreement": "They agree on its sign, and span 0.28 eV (56% of ωB97M-V's).", "of_which_eV": {"zero-point": 0.02, "spin–orbit": 0.0}}, "anion's_vertical_detachment_energy": {"eV": {"ωB97M-V": 0.51, "PBE0-D3(BJ)": 0.66, "r²SCAN-D4": 0.83, "B2GP-PLYP-D3(BJ)": 0.67, "CCSD(T)": 0.8}, "agreement": "They agree on its sign, and span 0.32 eV (63% of ωB97M-V's).", "of_which_eV": {"spin–orbit": 0.0}}, "the_ion's_relaxation_from_the_neutral's_structure_in_ωB97M-V_eV": -0.04, "the_extra_electron's_orbital_in_the_relaxed_anion_in_ωB97M-V": {"percent_on": {"Rh 5s": 84, "beyond the free atoms' filled and partly filled shells": 12}, "rms_radius_Å": 2.5, "without_that_electron_it_is_a": "triplet"}}, "breaking": {"a_threshold_is": "The least energy that an electron has to bring, for two parts at rest in their lowest forms. An ion can appear later than that, since no barrier or rate of breaking is calculated, and attachment happens only at the molecule's resonances, which aren't calculated either. A negative threshold means that the step gives out energy. To break a bond into neutrals or an ion pair, an electron usually has to excite the molecule first, which can take several eV more than the energy given. Only the breaks that are listed were calculated, and another, such as one within a ligand or the loss of H2 or HX, may need less.", "breaks": [{"parts": [{"species": "Rh", "name": "rhodium atom", "spins": {"Rh": "quartet", "Rh⁺": "triplet", "Rh⁻": "triplet"}, "in_ωB97M-V_eV": {"adiabatic ionisation energy": 7.11, "adiabatic electron affinity": 1.0}}, {"species": "Cp", "name": "cyclopentadienyl radical", "spins": {"Cp": "doublet", "Cp⁺": "triplet", "Cp⁻": "singlet"}, "in_ωB97M-V_eV": {"adiabatic ionisation energy": 8.32, "adiabatic electron affinity": 1.78}}], "thresholds": [{"bond dissociation energy at 0 K": "RhCp → Rh + Cp", "eV": {"ωB97M-V": 3.3, "PBE0-D3(BJ)": 3.08, "r²SCAN-D4": 3.12, "B2GP-PLYP-D3(BJ)": 3.23, "CCSD(T)": 3.31}, "agreement": "They agree on its sign, and span 0.23 eV (7% of ωB97M-V's).", "of_which_eV": {"zero-point": -0.13, "spin–orbit": -0.05}}, {"dissociative ionisation": "e⁻ + RhCp → Rh⁺ + Cp + 2 e⁻", "eV": {"ωB97M-V": 10.41, "PBE0-D3(BJ)": 10.6, "r²SCAN-D4": 10.82, "B2GP-PLYP-D3(BJ)": 10.63, "CCSD(T)": 10.75}, "agreement": "They agree on its sign, and span 0.41 eV (4% of ωB97M-V's).", "of_which_eV": {"zero-point": -0.13, "spin–orbit": -0.06}, "dissociation_energy_of_RhCp⁺_into_these_in_ωB97M-V_eV": 3.84}, {"dissociative ionisation": "e⁻ + RhCp → Rh + Cp⁺ + 2 e⁻", "eV": {"ωB97M-V": 11.61, "PBE0-D3(BJ)": 11.32, "r²SCAN-D4": 11.31, "B2GP-PLYP-D3(BJ)": 11.42, "CCSD(T)": 11.7}, "agreement": "They agree on its sign, and span 0.39 eV (3% of ωB97M-V's).", "of_which_eV": {"zero-point": -0.05, "spin–orbit": -0.05}, "dissociation_energy_of_RhCp⁺_into_these_in_ωB97M-V_eV": 5.05}, {"dissociative attachment": "e⁻ + RhCp → Rh⁻ + Cp", "eV": {"ωB97M-V": 2.29, "PBE0-D3(BJ)": 2.17, "r²SCAN-D4": 2.11, "B2GP-PLYP-D3(BJ)": 2.26, "CCSD(T)": 2.17}, "agreement": "They agree on its sign, and span 0.18 eV (8% of ωB97M-V's).", "of_which_eV": {"zero-point": -0.13, "spin–orbit": -0.06}, "dissociation_energy_of_RhCp⁻_into_these_in_ωB97M-V_eV": 2.8}, {"dissociative attachment": "e⁻ + RhCp → Rh + Cp⁻", "eV": {"ωB97M-V": 1.51, "PBE0-D3(BJ)": 1.35, "r²SCAN-D4": 1.43, "B2GP-PLYP-D3(BJ)": 1.4, "CCSD(T)": 1.5}, "agreement": "They agree on its sign, and span 0.16 eV (11% of ωB97M-V's).", "of_which_eV": {"zero-point": -0.13, "spin–orbit": -0.05}, "dissociation_energy_of_RhCp⁻_into_these_in_ωB97M-V_eV": 2.02}, {"ion pair": "e⁻ + RhCp → Rh⁺ + Cp⁻ + e⁻", "eV": {"ωB97M-V": 8.62, "PBE0-D3(BJ)": 8.87, "r²SCAN-D4": 9.13, "B2GP-PLYP-D3(BJ)": 8.8, "CCSD(T)": 8.93}, "agreement": "They agree on its sign, and span 0.51 eV (6% of ωB97M-V's).", "of_which_eV": {"zero-point": -0.13, "spin–orbit": -0.06}}]}], "notes": ["In ωB97M-V the lowest dissociative ionisation here is e⁻ + RhCp → Rh⁺ + Cp + 2 e⁻, at 10.41 eV. It's the lowest in the other methods too.", "In ωB97M-V the lowest dissociative attachment here is e⁻ + RhCp → Rh + Cp⁻, at 1.51 eV. It's the lowest in the other methods too."]}, "structures": [{"species": "RhCp", "spin": "triplet", "⟨S²⟩_in_ωB97M-V": 2.01, "spins_relaxed": ["singlet", "triplet"], "electronic_energies_of_other_low_spins_over_this_one_eV": {"singlet": {"ωB97M-V": 0.26, "PBE0-D3(BJ)": 0.27, "r²SCAN-D4": 0.24, "B2GP-PLYP-D3(BJ)": 0.26, "note": "This is a mixture of spins (⟨S²⟩ is 1.01 in ωB97M-V), so the pure singlet's gap may differ much. It's probably about twice as large."}}, "in_ωB97X-D3(BJ)": {"parts": [{"part": "Rh", "count": 1, "Hirshfeld_charge_e": 0.29, "Hirshfeld_spin": 1.58}, {"part": "Cp", "count": 1, "distances_Å": {"Rh–C": [2.249, 2.25, 2.25, 2.25, 2.25]}, "Hirshfeld_charge_e": -0.29, "Hirshfeld_spin": 0.42}], "zero_point_energy_eV": 2.267, "atoms_Å": "Rh 0.000 0.000 0.000; C 1.218 1.402 -1.270; C -0.161 1.592 -1.581; C -0.818 2.057 -0.403; C 0.155 2.153 0.635; C 1.413 1.747 0.100; H 1.986 1.085 -1.960; H -0.620 1.444 -2.547; H -1.862 2.321 -0.321; H -0.023 2.503 1.641; H 2.355 1.736 0.630"}}, {"species": "RhCp⁺", "spin": "doublet", "⟨S²⟩_in_ωB97M-V": 0.76, "spins_relaxed": ["doublet", "quartet"], "starts_relaxed": {"by the learned potential": 22, "by DFT": 3}, "in_ωB97X-D3(BJ)": {"parts": [{"part": "Rh", "count": 1, "Hirshfeld_charge_e": 0.63, "Hirshfeld_spin": 0.76}, {"part": "Cp", "count": 1, "distances_Å": {"Rh–C": [2.104, 2.143, 2.175, 2.21, 2.211]}, "Hirshfeld_charge_e": 0.37, "Hirshfeld_spin": 0.24}], "zero_point_energy_eV": 2.269, "atoms_Å": "Rh 0.000 0.000 0.000; C 1.198 1.338 -1.286; C -0.161 1.494 -1.572; C -0.835 1.942 -0.352; C 0.125 2.105 0.663; C 1.358 1.603 0.129; H 1.971 1.003 -1.962; H -0.646 1.308 -2.520; H -1.894 2.140 -0.268; H -0.049 2.437 1.676; H 2.285 1.508 0.678"}}, {"species": "RhCp⁻", "spin": "quartet", "⟨S²⟩_in_ωB97M-V": 3.76, "spins_relaxed": ["doublet", "quartet"], "electronic_energies_of_other_low_spins_over_this_one_eV": {"doublet": {"ωB97M-V": 0.25, "PBE0-D3(BJ)": 0.35, "r²SCAN-D4": 0.43, "B2GP-PLYP-D3(BJ)": 0.36, "note": "This is a mixture of spins (⟨S²⟩ is 1.76 in ωB97M-V), so the pure doublet's gap may differ much."}}, "starts_relaxed": {"by the learned potential": 28, "by DFT": 4}, "in_ωB97X-D3(BJ)": {"parts": [{"part": "Rh", "count": 1, "Hirshfeld_charge_e": -0.37, "Hirshfeld_spin": 2.59}, {"part": "Cp", "count": 1, "distances_Å": {"Rh–C": [2.313, 2.313, 2.313, 2.313, 2.313]}, "Hirshfeld_charge_e": -0.63, "Hirshfeld_spin": 0.41}], "zero_point_energy_eV": 2.244, "atoms_Å": "Rh 0.000 0.000 0.000; C 0.328 1.937 1.220; C 0.805 0.845 1.996; C 1.896 0.255 1.300; C 2.092 0.982 0.093; C 1.123 2.021 0.044; H -0.493 2.590 1.481; H 0.412 0.524 2.950; H 2.477 -0.594 1.632; H 2.848 0.782 -0.653; H 1.013 2.751 -0.746"}}], "notes_on_the_results": {"doubts": ["CCSD(T) is unsure, since its triples move it by 0.63 eV for e⁻ + RhCp → Rh⁺ + Cp + 2 e⁻.", "The doublet of Rh lies too close to its quartet to be sure of its spin.", "In the reference determinant of B2GP-PLYP-D3(BJ), RhCp⁺ at the neutral's structure is a mixture of spins (⟨S²⟩ is 1.07, against 0.75 for a pure doublet), which makes B2GP-PLYP-D3(BJ) less sure."]}, "run_times": ["ωB97X-D3(BJ) relaxations of a neutral species, with its vibrations, and its single points in four functionals and with spin–orbit coupling, and its ions at that structure, its Hartree–Fock orbitals and its dipole in small fields, in PySCF (11 atoms): 1,481 s on 8 vCPUs (AMD EPYC).", "CCSD(T) in a quadruple-zeta basis, in PySCF, 6 runs (11 atoms): 1,534 to 3,891 s each on 16 vCPUs (AMD EPYC, Intel Xeon).", "search over the ions' shapes, conformers and spins, with the learned potential OrbMol-v2, 2 runs (10 to 11 atoms): 28 to 45 s each on 4 vCPUs (AMD EPYC).", "ωB97X-D3(BJ) relaxations of a cation, with its vibrations, and its single points in four functionals and with spin–orbit coupling, in PySCF (11 atoms): 581 s on 8 vCPUs (AMD EPYC).", "ωB97X-D3(BJ) relaxations of an anion, with its vibrations, and its single points in four functionals and with spin–orbit coupling, in PySCF (11 atoms): 1,202 s on 8 vCPUs (AMD EPYC).", "ωB97X-D3(BJ) relaxations of a neutral species, with its vibrations, and its single points in four functionals and with spin–orbit coupling, and its ions at that structure, its Hartree–Fock orbitals and its dipole in small fields, in PySCF, 2 runs (1 to 10 atoms): 111 to 519 s each on 4 vCPUs (AMD EPYC).", "CCSD(T) in a quadruple-zeta basis, in PySCF, 3 runs (1 atoms): 29 to 63 s each on 4 vCPUs (AMD EPYC).", "ωB97X-D3(BJ) relaxations of a cation, with its vibrations, and its single points in four functionals and with spin–orbit coupling, in PySCF, 2 runs (1 to 10 atoms): 38 to 537 s each on 4 vCPUs (AMD EPYC).", "ωB97X-D3(BJ) relaxations of an anion, with its vibrations, and its single points in four functionals and with spin–orbit coupling, in PySCF, 2 runs (1 to 10 atoms): 69 to 441 s each on 4 vCPUs (AMD EPYC).", "CCSD(T) in a quadruple-zeta basis, in PySCF, 3 runs (10 atoms): 145 to 487 s each on 8 vCPUs (AMD EPYC, Intel Xeon)."]}